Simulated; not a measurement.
{"formula": "KNa2CeI6", "space_group": "R3", "property": "band gap", "method": {"name": "HSE06, without phonons or spin–orbit coupling", "program": "dft", "known_error": "We have no test on such magnets, and in our tests on 44 magnetic insulators of 3d metals HSE06 missed the measured gap by 0.7 eV on average."}, "notes": ["The least direct gap is taken within one spin.", "Spin–orbit coupling, which is left out, may narrow this gap.", "In our tests on 207 iodides, it took 0.2 eV off the gap in the median, and up to 0.5.", "Coordinates of k are in the reciprocal axes of the conventional cell.", "The remaining notes are on the crystal's structure and ground state.", "r²SCAN+U can choose the wrong magnetic order, or give one to a crystal that really has none."], "caution": "The crystal's structure or ground state is in some doubt; see the notes after the results.", "structure": {"cell": {"a": 8.172, "c": 22.46}, "sites": [["K", "3a", 0, 0, 0], ["Na", "3a", 0, 0, 0.1906], ["Na", "3a", 0, 0, 0.7009], ["Ce", "3a", 0, 0, 0.5125], ["I", "9b", 0.0026, 0.3428, 0.7727], ["I", "9b", 0.0559, 0.7069, 0.2684]], "relaxed_in": "r²SCAN+U (U = 1 eV on Ce)", "starting_structure": "a calculated one from the Alexandria database"}, "values": {"band_gap_eV": 4.3, "gap_type": "between opposite spins", "valence_top_at": "Γ", "conduction_bottom_at": "zone-boundary point k = (0.5, 0, 0.5)", "least_direct_gap_eV": 4.33, "least_direct_gap_at": "Γ", "band_gap_with_spin_orbit_eV": null, "sizes_of_the_largest_moments_within_atomic_spheres_μB": {"Ce": 1.01}}, "ground_state": {"method": "r²SCAN+U", "program": "dft", "energy_above_hull_meV_per_atom": 21, "band_gap_eV": 2.11, "band_gap_with_spin_orbit_eV": 2.04, "magnetic_order": "ferromagnetic", "kind_of_order_is_decided_in_this_method": false}, "notes_on_the_results": {"notes": ["The valence top is in the minority spin, and the conduction bottom in the other.", "HSE06 with spin–orbit coupling isn't set up here for magnets. The change that the coupling makes in r²SCAN+U would leave a gap of 4.22 eV, but what it does to this partly filled shell there needn't hold in HSE06.", "The remaining notes are on the crystal's structure and ground state.", "The magnetic order is undecided, since the lowest states are too close to rank with confidence. The spins lie 8.2 Å or more apart and hardly couple, so they would be paramagnetic at all but the lowest temperatures."]}, "run_times": {"this_property": ["HSE06 single point with band energies (10 atoms, 16 k-points, bands at 2 k-points, spin-polarised): 5.1 min on 16 vCPUs (Intel Xeon)."]}}